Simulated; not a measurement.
{"formula": "TlCuScCl6", "space_group": "C2", "property": "electric field gradients and quadrupole couplings", "method": {"name": "r²SCAN+U+rVV10 (U = 3 eV on Cu)", "program": "dft", "known_error": "In our tests on 74 crystals, none a known magnet or with a U, 83 quadrupole couplings lay typically 10% from the measured ones, but small ones can be far off, and in four salts with nearly degenerate d orbitals Fe's Mössbauer splittings were mostly 1.6 to 3 times too large."}, "notes": ["The gradients are for atoms at rest. Vzz is the tensor's principal value of largest size. A coupling is the size of eQVzz/h, for the isotope's tabulated quadrupole moment Q (Stone, IAEA, INDC(NDS)-0833, 2021). A site's number counts its element's sites in the structure's order.", "Spin–orbit coupling is left out, which can move the gradients at and beside Tl. In our tests it moved some heavy elements' by next to nothing, and Bi's in Bi₂Se₃ by over half.", "We haven't compared a gradient at Tl with measurement, so the known error doesn't cover it.", "The gradients are those of the magnetic state, whose order, uneven filling of the orbitals or slight distortion can give a site a gradient or an asymmetry that the structure's symmetry forbids. Where it makes a site's atoms differ, the largest is given. An NQR line leaves out the hyperfine field of that order, which would split it.", "The remaining notes are on the crystal's structure and ground state.", "In our tests on five chlorides and bromides, the gap in r²SCAN with a U was up to 1.5 eV too narrow.", "r²SCAN+U+rVV10 can choose the wrong magnetic order, or give one to a crystal that really has none.", "Where Cu is beyond divalent, the gap and the moments can be false: r²SCAN with a U gave both to LaCuO₃, whose films are paramagnetic metals (Wang et al., arXiv:2504.07369, 2025)."], "caution": "Some of these results are doubtful; see the notes after them.", "values": {"sites": {"Tl": {"Vzz_1e21_V_per_m2": -4.0, "asymmetry": 0.11}, "Cu": {"Vzz_1e21_V_per_m2": -15.3, "asymmetry": 0.01, "Vzz_axis": "at 84° to its shortest bond (to Cl)", "isotope": "63Cu", "quadrupole_coupling_size_MHz": 81.2, "highest_NQR_line_MHz": 40.6}, "Sc": {"Vzz_1e21_V_per_m2": -1.8, "asymmetry": 0.62, "isotope": "45Sc", "quadrupole_coupling_size_MHz": 9.57, "highest_NQR_line_MHz": 1.97}, "Cl1": {"Vzz_1e21_V_per_m2": 9.74, "asymmetry": 0.82, "isotope": "35Cl", "quadrupole_coupling_size_MHz": 19.2, "highest_NQR_line_MHz": 10.6}, "Cl2": {"Vzz_1e21_V_per_m2": 4.03, "asymmetry": 0.64, "isotope": "35Cl", "quadrupole_coupling_size_MHz": 7.97, "highest_NQR_line_MHz": 4.25}, "Cl3": {"Vzz_1e21_V_per_m2": -10.3, "asymmetry": 0.85, "isotope": "35Cl", "quadrupole_coupling_size_MHz": 20.4, "highest_NQR_line_MHz": 11.4}}}, "structure": {"cell": {"a": 6.717, "b": 10.627, "c": 6.837, "beta": 94.98}, "sites": [["Tl", "2a", 0, 0, 0], ["Cu", "2b", 0, 0.3158, 0.5], ["Sc", "2b", 0, 0.6598, 0.5], ["Cl", "4c", 0.1178, 0.4722, 0.7104], ["Cl", "4c", 0.178, 0.7946, 0.7396], ["Cl", "4c", 0.1867, 0.1661, 0.6786]], "relaxed_in": "r²SCAN+U+rVV10 (U = 3 eV on Cu)", "starting_structure": "a calculated one from the Alexandria database"}, "ground_state": {"method": "r²SCAN+U+rVV10", "program": "dft", "energy_above_hull_meV_per_atom": 38, "magnetic_order": "antiferromagnetic"}, "notes_on_the_results": {"notes": ["By Löwdin's projections, Cu's d orbitals hold 9.42 electrons, and dxy + dx²−y² − (dxz + dyz)/2 − dz² is −0.54, with z along the axis of Vzz. These counts move charge from anions to cations, so they compare only between sites with like neighbours, and to about 0.03 electron. A positive imbalance makes Vzz more positive, but uneven p orbitals, which aren't counted, often outweigh it.", "Where the asymmetry is near 1, Vzz's sign and axis say little.", "The remaining notes are on the crystal's structure and ground state.", "The electrons with a U may settle in several states, and this is the lowest that a search found in this cell."]}, "run_times": {"this_property": ["r²SCAN+U+rVV10 single point with electric field gradients (18 atoms, 96 k-points, spin-polarised): 1.8 min on 16 vCPUs (Intel Xeon).", "r²SCAN+U+rVV10 single point (18 atoms, 96 k-points, spin-polarised): 2.2 min on 16 vCPUs (Intel Xeon).", "Together these used 64 vCPU-minutes."]}}